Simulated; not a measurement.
{"formula": "ScTiNb", "space_group": "P4/nmm", "property": "altermagnetism and spin splitting", "method": {"name": "r²SCAN", "program": "dft", "known_error": "Its classing of a given order agreed with a second analysis for all 137 antiferromagnets in our tests, so it is as sure as the calculated order and structure."}, "notes": ["In the calculated order, spins are opposed in all of the Ti–Ti pairs at 3.35 Å and in none at 4.74 Å. The real crystal's pattern can be another.", "The remaining notes are on the crystal's structure and ground state.", "r²SCAN can give a metal moments that are too large, or that the real one lacks, and can choose the wrong order."], "caution": "The crystal's structure or ground state is in some doubt; see the notes after the results.", "values": {"is_altermagnet": false, "largest_spin_moment_within_a_sphere_μB": 0.96}, "structure": {"origin_choice": 2, "cell": {"a": 3.35, "c": 10.865}, "sites": [["Sc", "2c", 0.25, 0.25, 0.1123], ["Ti", "2c", 0.25, 0.25, 0.713], ["Nb", "2c", 0.25, 0.25, 0.4274]], "relaxed_in": "r²SCAN", "starting_structure": "a calculated one from the Alexandria database"}, "ground_state": {"method": "r²SCAN", "program": "dft", "energy_above_hull_meV_per_atom": 62, "magnetic_order": "antiferromagnetic"}, "notes_on_the_results": {"notes": ["It isn't an altermagnet, since a translation takes one spin's atoms to the other's, which makes the two spins' bands the same at every k-point. None of the orders that were searched is one.", "The remaining notes are on the crystal's structure and ground state.", "In its magnetic order, a distortion strains the crystal by up to 0.4%, which is averaged out in the structure that is given."]}}